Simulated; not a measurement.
{"formula": "LiTlHg2S4", "space_group": "I-42m", "property": "relaxed structure and formation energy", "method": {"name": "r²SCAN+rVV10", "program": "dft"}, "notes": ["A learned potential took the relaxation's first steps, and DFT finished it. No distortion of lower symmetry was looked for, except any that an order of spins or orbitals brings, so the crystal may be unstable against one.", "The values with spin–orbit coupling rest on a further run, with no atom moved. All the others leave it out.", "The hull is built from a list of measured and predicted phases of these elements, in the same method. Most of those were relaxed by a learned potential and then loosely by DFT, which in a few left the potential's cell as it was.", "Without spin–orbit coupling, which lowers free atoms of Tl, Pb, Bi and Po, the cohesive energy is too high.", "Our list of phases has no other structure of this formula, so none was compared.", "Without spin–orbit coupling, a narrow gap in r²SCAN+rVV10 of a compound of Sb, Te, Hg or Tl can be too wide as well as too narrow."], "values": {"formation_energy_eV_per_atom": -0.477, "energy_above_hull_meV_per_atom": 20, "cohesive_energy_eV_per_atom": 2.7, "band_gap_eV": 0.73, "gap_is_direct": true, "least_direct_gap_eV": 0.73, "density_g_per_cm3": 6.29, "volume_Å3_per_atom": 24.43, "magnetic_order": "none", "formation_energy_with_spin_orbit_eV_per_atom": -0.48, "band_gap_with_spin_orbit_eV": 0.72, "least_direct_gap_with_spin_orbit_eV": 0.72, "dimensions_of_bonding": 3, "is_polar": false, "nearest_neighbours_Å": {"Li–S": 2.41, "Hg–S": 2.55, "Tl–S": 2.55}, "neighbours": {"Li": "4 S at 2.41 Å [LiS₄ tetrahedron]", "Tl": "4 S at 2.55 Å [TlS₄ tetrahedron, angles 107 to 114°]", "Hg": "4 S at 2.55 Å [HgS₄ tetrahedron]", "S": "1 Li at 2.41 Å, 1 Tl at 2.55 Å and 2 Hg at 2.55 Å"}, "lowest_mixture_of_other_formulas": [{"formula": "HgS", "space_group": "P3_221", "share_of_atoms": 0.5, "formation_energy_eV_per_atom": -0.242, "structure_is_from": "the Materials Project"}, {"formula": "LiTlS2", "space_group": "Pna2_1", "share_of_atoms": 0.5, "formation_energy_eV_per_atom": -0.751, "structure_is_by_analogy": true}], "energy_above_that_mixture_meV_per_atom": 20}, "structure": {"cell": {"a": 5.802, "c": 11.61}, "sites": [["Li", "2a", 0, 0, 0], ["Tl", "2b", 0, 0, 0.5], ["Hg", "4d", 0, 0.5, 0.25], ["S", "8i", 0.24, 0.24, 0.1198]], "relaxed_in": "r²SCAN+rVV10", "before_relaxation": {"source": "a calculated one from the Alexandria database", "space_group": "I-42m", "cell": {"a": 5.903, "c": 11.781}, "sites": [["Li", "2a", 0, 0, 0], ["Tl", "2b", 0, 0, 0.5], ["Hg", "4d", 0, 0.5, 0.25], ["S", "8i", 0.2414, 0.2414, 0.12]]}}, "notes_on_the_results": {"notes": ["Through its 4 S, Li shares corners with 4 Tl and 8 Hg. Through its 4 S, Tl shares corners with 4 Li and 8 Hg. Through its 4 S, Hg shares corners with 4 Li, 4 Tl and 4 Hg (Hg–S–Hg 107°).", "The formation energy is relative to bcc Li, hcp Tl, solid Hg and orthorhombic S₈.", "No moments survive from a start with parallel spins.", "The band gap is direct, at Γ.", "Spin–orbit coupling changes the gap by at most a third, and on average narrows the direct gaps by under a third of the least one, so the bands are taken not to be inverted by it."], "on_the_method": {"known_error": "On compounds with a large volume per atom in our tests, it missed measured formation enthalpies by 0.06 eV per atom and volumes by 1.7% on average. Its competing phases and elements may have used any of our builds. Put on one zero, their energies agreed within 0.13 meV per atom in nine of ten, but about one magnetic run in fifty ended in another state."}}, "run_times": {"relaxation_and_ground_state": ["The learned potential PET-MAD, first guess at the structure, which DFT may not use (8 atoms): 13 s on 4 vCPUs (Intel Xeon).", "r²SCAN+rVV10 single point, 4 runs (8 atoms): from 10 s (75 k-points, spin-polarised) to 14 s (200 k-points) on 4 vCPUs, summing to 48 s.", "r²SCAN+rVV10 relaxation (8 atoms, 5×5×5 k-mesh, 5 steps): 11 s on 4 vCPUs (AMD EPYC).", "r²SCAN+rVV10 single point with band energies, 2 runs (8 atoms, 147 k-points): 11 s (bands at 3 k-points) and 27 s (bands at 70 k-points) on 4 vCPUs (Intel Xeon).", "r²SCAN+rVV10+SOC single point with band energies, 2 runs (8 atoms, 75 k-points): 6 s (bands at 9 k-points) and 11 s (with a search for the band edges over many further k-points) on 16 vCPUs (Intel Xeon).", "Together these used 12 vCPU-minutes."]}}